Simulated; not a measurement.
{"title": "Br• breaking the last Ge–Ge back bond of (*Ge)GeF₃, on Ge(110), with one F on each top Ge atom (after 2 F₂)", "sort": "a radical's attack on the last back bond", "process": "chemical etching, by neutral molecules or atoms in a vacuum, with no ions, light or solvent", "equation": "(*Ge)GeF₃ + Br(g) → *Ge• + GeBrF₃(g)", "notation": "A star marks an atom that is bound to the rest of the solid, a dot a dangling bond, and (g) one molecule or atom in the gas.", "surface": "Ge(110), with one F on each top Ge atom. It was made from the H-ended face, with F in place of each H. The surface had already been through (*Ge)(*GeF)₂GeF + F₂(g) → (*Ge)(*GeF)GeF₂ + *GeF₂. Then came (*Ge)(*GeF)GeF₂ + F₂(g) → (*Ge)GeF₃ + *GeF₂. Each earlier step gave the lowest such product that a search found, whatever its barrier.", "molecules": ["Br, bromine atom"], "series": [{"series": "A radical breaks one of a surface atom's bonds (the surface: Ge(110), with one F on each top Ge atom; the site: 1; the bond: to *Ge (a back bond); the atom's end groups: F₃; the atom's bonds to the solid: 1; the atom that the radical attacks: the reacting one; the earlier steps: 2 × F₂)", "what_changes": "the etchant", "here": "Br"}, {"series": "A radical breaks one of a surface atom's bonds (the etchant: Br; the atom's end groups: F₃; the atom's bonds to the solid: 1; the atom that the radical attacks: the reacting one; the earlier steps: 2 × F₂; the kind of bond: one to the solid)", "what_changes": "the surface and its site", "here": "Ge(110), with one F on each top Ge atom; site 1; (*Ge)GeF₃; bond to *Ge (a back bond)"}, {"series": "A radical breaks one of a surface atom's bonds (the etchant: Br; the surface: Ge(110), with one F on each top Ge atom; the site: 1; the atom's end groups at first: F; the atom that the radical attacks: the reacting one; the kind of bond: one to the solid; the earlier steps' gas: F₂)", "what_changes": "the number of earlier steps on that atom", "here": "2, (*Ge)GeF₃, bond to *Ge (a back bond)"}], "method": {"slab": "The slab was cut from the bulk crystal, with 5 atomic layers and an H-capped back. The lowest layer and its H are held. For this record DFT relaxed all but the 24 held atoms of the slab's 88 (Ge₆₀H₁₂F₁₆), in a periodic cell of 12.00 by 11.31 Å at 90° (1.36 nm²) that is 27.5 Å high.", "dft": "Plane-wave PAW DFT, with a cutoff of 570 eV (around which the plane waves fade out), a 2×2 mesh of k-points shifted from Γ by 0.5 and 0.5 of a step, Gaussian smearing of 0.01 eV and a dipole correction. Each gas is one molecule in a box, at the same cutoff. Structures were converged on r²SCAN+rVV10's own forces, to 0.03 eV/Å unless a doubt says otherwise, by our optimiser, in which a learned potential only chooses the next point. Each energy is then a single point with a search for lower electronic states, magnetic ones included. The values in HSE06-D3(BJ), rev-vdW-DF2 and RPBE are such single points on r²SCAN+rVV10's structures, and not those methods' own minima or saddles. RPBE has no dispersion term, so can put a state that dispersion binds, as it does a large adsorbed molecule, far too high.", "search": "Paths were searched with the potential PET-MAD (PET-MAD-S 1.6, learned from r²SCAN without spin), with D3(BJ) added. From 1 choice of reacting atoms it relaxed 95 poses with the bonds half made, tried to climb from 2 of them to saddles, and drove the bonds from 10 other starts, and found 11 paths, repeats included. The lowest paths, if any, were then tried in DFT. Each saddle has a negative curvature in DFT, and was followed down on both sides. A lower path, or another reaction altogether, may exist. Any barrier between the gas and the path's start wasn't searched for in DFT. Beside those counts, a second search from 21 new starts, with another learned potential, offered DFT two further paths. Paths that begin after some other reaction were refused. The lowest product was also sought by a second search, from new starts. DFT's best path from those searches began with the radical already bound, with its top at -0.88 eV from the reactants apart in r²SCAN+rVV10. In a further try DFT led the etchant to the bond along 5 open lines, which PET-MAD had helped to choose. On a line, one of the etchant's atoms was held near points 0.2 Å apart while the rest relaxed roughly, and was then let go. Saddles were sought freely from the humps of any line that ended as asked. Of 5 starts, 5 gave the step's new bonds with no other change, and none took the etchant to another atom or bond. The path that is given came from that try.", "clusters": "A value “on a cluster” is the slab's in HSE06-D3(BJ), plus the named method's less HSE06-D3(BJ)'s on H12BrF4Ge6, which is cut from each structure around the reacting atoms, with H on its 12 cut bonds. A gas is its own cluster. Those runs are the DFT code's, all-electron and scalar-relativistic, with the functionals in x2c-TZVPPall with added diffuse functions, and with no counterpoise correction. Whatever the cluster leaves out, such as most of a molecule's binding by dispersion, stays the hybrid's. As a test of the cut, the change from r²SCAN+rVV10 to HSE06-D3(BJ) in the barrier differs by 0.03 eV between cluster and slab, or 10% of that value.", "zero_point_terms": "They are harmonic, from the vibrations of 10 atoms at and around the reacting bonds, with all the others held.", "warnings": "The optimiser's points go through the program's interface for dynamics, which can warn of a trajectory's energy whenever the search jumps to an unrelated structure. A real change of electronic state at a given structure shows against its single point, and is then listed as a doubt."}, "known_errors": ["For five abstractions of H from silanes and germane by H or Br atoms in the gas, whose measured activation energies are 0.03 to 0.22 eV, r²SCAN+rVV10 and HSE06-D3(BJ) gave no barrier, and CCSD(T) on r²SCAN+rVV10's paths was 67% too low, so all missed our mark. The highest step of one atom's removal didn't predict the measured activation energies of eight whole etches of Si and SiO₂, and missed our mark. Three of those, all by halogens or their atoms, had a stage for which no path to a stable product was found, and the other five were off by 0.8 eV on average (about 80%).", "In a random 44 steps with a whole barrier, a harder search from another seed moved that by a mean 0.04 eV (3%), and lowered no highest saddle by over 0.05 eV, but in two it found only a barrier 0.3 or 0.5 eV (5 or 48%) higher. Of eight with a partial or stray path, it lowered one by 1.05 eV (75% of those barriers' mean). Of 11 with no barrier, it gave a saddle in one. ", "Energies are electronic ones, extrapolated to no smearing, with no zero-point, thermal or entropy terms and no spin–orbit coupling. They hold for this slab and coverage, and the slab's size wasn't varied for this case.", "A surface that earlier steps prepared may not be in its lowest form. ", "The earlier steps leave the group in a pit, where its neighbours' new atoms can press on it, and its leaving relieves that strain. ", "A radical's barrier depends on the side from which it comes, and even a harder search can miss the best side. "], "doubts": ["Semilocal DFT spreads an unpaired electron too widely, which usually lowers a radical's barriers, and can remove them.", "Spin–orbit coupling is left out. It lowers a free halogen atom more than a bound one, so energies from the gas are too low, slightly for Cl and most for I.", "Some of these results are doubtful; see the notes after them."], "reacting_bonds": {"mechanism_searched": "The radical binds to the reacting Ge atom, and the bond parts. An attack on the bond's other atom is another step.", "site_and_mechanism": "directly", "bonds_to_form": ["Ge49–Br89"], "bonds_to_break": ["Ge49–Ge45"]}, "outcome": "One saddle was found on the path. The step's largest rise is from the path's end to the products apart. A free etchant may well be drawn to another atom first.", "values": [{"quantity": "barrier", "definition": "The energy of the saddle less that of the path's start.", "eV": {"r²SCAN+rVV10": 0.27, "HSE06-D3(BJ)": 0.39, "rev-vdW-DF2": 0.14, "RPBE": 0.36, "ωB97M-V on a cluster": 0.4}, "agreement": "The slab's 3 methods with dispersion span 0.25 eV, or 93% of r²SCAN+rVV10's value.", "zero_point_term_to_add_eV": {"r²SCAN+rVV10": -0.01}}, {"quantity": "saddle's energy from the gas", "definition": "The energy of the saddle less that of the reactants apart. It's negative where the saddle lies below the gas's level.", "eV": {"r²SCAN+rVV10": 0.09, "HSE06-D3(BJ)": 0.23, "rev-vdW-DF2": -0.02, "RPBE": 0.44, "ωB97M-V on a cluster": 0.25}, "agreement": "The slab's 3 methods with dispersion lie on both sides of zero, and span 0.25 eV. RPBE, without dispersion, has the same sign as r²SCAN+rVV10.", "zero_point_term_to_add_eV": {"r²SCAN+rVV10": -0.01}}, {"quantity": "reverse barrier", "definition": "The energy of the saddle less that of the path's end.", "eV": {"r²SCAN+rVV10": 2.17, "HSE06-D3(BJ)": 2.39, "rev-vdW-DF2": 2.16, "RPBE": 2.91, "ωB97M-V on a cluster": 2.24}, "agreement": "The slab's 3 methods with dispersion span 0.23 eV, or 11% of r²SCAN+rVV10's value.", "zero_point_term_to_add_eV": {"r²SCAN+rVV10": -0.02}}, {"quantity": "largest rise", "definition": "Each method's own largest rise from one state to a later one, between the reactants and the products, among the states that it calculated. In r²SCAN+rVV10 it's from the path's end to the products apart.", "eV": {"r²SCAN+rVV10": 0.64, "HSE06-D3(BJ)": 0.5, "rev-vdW-DF2": 0.4, "RPBE": 0.44, "ωB97M-V on a cluster": 0.49}, "agreement": "The slab's 3 methods with dispersion span 0.24 eV, or 38% of r²SCAN+rVV10's value.", "zero_point_term_to_add_eV": {"r²SCAN+rVV10": -0.02}}, {"quantity": "adsorption energy", "definition": "The energy of the path's start less that of the reactants apart. It's negative where the gas binds, before it reacts. Only places near the reacting sites were searched.", "eV": {"r²SCAN+rVV10": -0.18, "HSE06-D3(BJ)": -0.16, "rev-vdW-DF2": -0.16, "RPBE": 0.09, "ωB97M-V on a cluster": -0.16}, "agreement": "The slab's 3 methods with dispersion agree on the sign, and span 0.02 eV, or 11% of r²SCAN+rVV10's value. RPBE, without dispersion, has the opposite sign to r²SCAN+rVV10.", "zero_point_term_to_add_eV": {"r²SCAN+rVV10": 0.0}}, {"quantity": "reaction energy", "definition": "The energy of the products apart less that of the reactants apart. It's negative where the step releases energy. The surface after was relaxed from this path's end, and may not be in its lowest form.", "eV": {"r²SCAN+rVV10": -1.43, "HSE06-D3(BJ)": -1.67, "rev-vdW-DF2": -1.79, "RPBE": -3.0, "ωB97M-V on a cluster": -1.51}, "agreement": "The slab's 3 methods with dispersion agree on the sign, and span 0.36 eV, or 25% of r²SCAN+rVV10's value. RPBE, without dispersion, has the same sign as r²SCAN+rVV10.", "zero_point_term_to_add_eV": {"r²SCAN+rVV10": -0.01}}, {"quantity": "reaction energy before anything leaves", "definition": "The energy of the path's end less that of the reactants apart.", "eV": {"r²SCAN+rVV10": -2.07, "HSE06-D3(BJ)": -2.17, "rev-vdW-DF2": -2.19, "RPBE": -2.47, "ωB97M-V on a cluster": -2.0}, "agreement": "The slab's 3 methods with dispersion agree on the sign, and span 0.12 eV, or 6% of r²SCAN+rVV10's value. RPBE, without dispersion, has the same sign as r²SCAN+rVV10.", "zero_point_term_to_add_eV": {"r²SCAN+rVV10": 0.01}}, {"quantity": "desorption energy of what leaves", "definition": "The energy of the products apart less that of the path's end. It includes the surface's relaxation afterwards, and no barrier to it was searched for.", "eV": {"r²SCAN+rVV10": 0.64, "HSE06-D3(BJ)": 0.5, "rev-vdW-DF2": 0.4, "RPBE": -0.52, "ωB97M-V on a cluster": 0.49}, "agreement": "The slab's 3 methods with dispersion agree on the sign, and span 0.24 eV, or 38% of r²SCAN+rVV10's value. RPBE, without dispersion, has the opposite sign to r²SCAN+rVV10.", "zero_point_term_to_add_eV": {"r²SCAN+rVV10": -0.02}}], "rate_constants": {"about": "log₁₀ of rates in s⁻¹ over one saddle at one site, by harmonic transition-state theory. Each takes its method's energies, and r²SCAN+rVV10's quantum vibrations of the atoms that the zero-point terms cover, with those under 50 cm⁻¹ raised to that. The spread is that of the methods with dispersion. It isn't the whole error, since tunnelling, other paths, anharmonic motion and the other atoms' entropy are left out. None is given where a barrier is too low for the theory, or from a molecule that the method binds by under 3kT. They haven't been checked against measurements, and aren't rates of growth or etching.", "tables": [{"of": "From the gas over the saddle. It's for a free site and an ideal gas at 1 Torr, and holds while adsorbed molecules mostly desorb again. None is given where they would mostly fill the site.", "rates": [{"celsius": 25, "log10_per_second": {"r²SCAN+rVV10": 2.3, "HSE06-D3(BJ)": 0.1, "rev-vdW-DF2": 4.3, "RPBE": -3.6, "ωB97M-V on a cluster": -0.3}, "spread_in_decades": 4.6}, {"celsius": 250, "log10_per_second": {"r²SCAN+rVV10": 3.1, "HSE06-D3(BJ)": 1.8, "rev-vdW-DF2": 4.2, "RPBE": -0.3, "ωB97M-V on a cluster": 1.6}, "spread_in_decades": 2.6}, {"celsius": 600, "log10_per_second": {"r²SCAN+rVV10": 3.5, "HSE06-D3(BJ)": 2.7, "rev-vdW-DF2": 4.2, "RPBE": 1.5, "ωB97M-V on a cluster": 2.6}, "spread_in_decades": 1.6}]}, {"of": "From the path's start over the saddle. The molecule can desorb instead, so this doesn't rank gases by how readily they react. Another stretch of the step rises by more than this barrier, so the whole step can be slower.", "rates": [{"celsius": 25, "log10_per_second": {"r²SCAN+rVV10": 7.8, "HSE06-D3(BJ)": 5.8, "rev-vdW-DF2": 10.0, "RPBE": null, "ωB97M-V on a cluster": 5.5}, "spread_in_decades": 4.5}, {"celsius": 250, "log10_per_second": {"r²SCAN+rVV10": 9.7, "HSE06-D3(BJ)": 8.6, "rev-vdW-DF2": 11.0, "RPBE": null, "ωB97M-V on a cluster": 8.4}, "spread_in_decades": 2.6}]}, {"of": "Backwards from the path's end over the saddle. The molecule can desorb instead, so this doesn't rank gases by how readily they react.", "rates": [{"celsius": 25, "log10_per_second": {"r²SCAN+rVV10": -24.4, "HSE06-D3(BJ)": -28.3, "rev-vdW-DF2": -24.4, "RPBE": null, "ωB97M-V on a cluster": -25.8}, "spread_in_decades": 3.9}, {"celsius": 250, "log10_per_second": {"r²SCAN+rVV10": -8.8, "HSE06-D3(BJ)": -11.0, "rev-vdW-DF2": -8.8, "RPBE": null, "ωB97M-V on a cluster": -9.6}, "spread_in_decades": 2.2}, {"celsius": 600, "log10_per_second": {"r²SCAN+rVV10": -0.5, "HSE06-D3(BJ)": -1.8, "rev-vdW-DF2": -0.5, "RPBE": null, "ωB97M-V on a cluster": -0.9}, "spread_in_decades": 1.3}]}]}, "notes": ["A separate search over sites and conformers found no product of this equation alone that lies more than 0.05 eV below this path's."], "states": {"about": "All of these are r²SCAN+rVV10's, unless a key names another method. An atom's number is its place in the cell, and a bonded neighbour is any atom within about 1.3 times the sum of the covalent radii, which at a saddle can be a mere contact. Energies count from the surface before the step, with any arriving gas far away. An imaginary wavenumber is from DFT's curvature along a direction that the optimiser's model gave, so its size is a lower limit. Bader's charges are left out where their basins were doubtful, and on a slab with covalent bonds between like atoms, where their signs can mislead. Löwdin's are on another scale, and are too positive by the electrons that their orbitals miss, as their mean shows. Atoms' moments are Hirshfeld's. A slab's gap and edges are those of the whole thin slab at its k-points, surface states and underside included, so they aren't the material's own. Those points omit Γ, so they can overstate even the slab's gap, and serve only to compare states. Where a molecule has no bound empty level, its LUMO is a state of its box. The dipole is the whole cell's, and is positive where its positive end is on top.", "in_order": [{"state": "the surface before the step", "is": "a minimum", "lengths_Å": {"Ge49–Ge45": 2.42}, "bonded_neighbours_Å": {"Ge45": "Ge49 2.42, Ge37 2.43, Ge39 2.45, Ge28 2.47", "Ge49": "F73 1.72, F85 1.72, F87 1.75, F86 2.32, Ge45 2.42"}, "loewdin_charges_e": {"Ge45": -0.02, "Ge49": 1.45, "mean of all atoms": 0.03}, "gap_eV": {"r²SCAN+rVV10": 2.0, "HSE06-D3(BJ)": 2.4}, "band_edges_from_the_vacuum_eV": {"r²SCAN+rVV10": {"highest_filled": -7.65, "lowest_empty": -5.65}, "HSE06-D3(BJ)": {"highest_filled": -7.96, "lowest_empty": -5.57}}, "dipole_e_Å": -2.04}, {"state": "the arriving gas", "is": "an atom of Br", "bonded_neighbours_Å": {"Br89": "none"}, "loewdin_charges_e": {"Br89": 0.01, "mean of all atoms": 0.01}, "moments_muB": {"molecule": 1.0, "Br89": 1.0}}, {"state": "the path's start", "is": "a minimum", "energy_eV": -0.18, "lengths_Å": {"Ge49–Br89": 4.03, "Ge49–Ge45": 2.42}, "bonded_neighbours_Å": {"Ge45": "Ge49 2.42, Ge37 2.42, Ge39 2.46, Ge28 2.47", "Ge49": "F73 1.72, F85 1.73, F87 1.75, F86 2.34, Ge45 2.42", "Br89": "none"}, "loewdin_charges_e": {"Ge45": -0.01, "Ge49": 1.44, "Br89": 0.01, "mean of all atoms": 0.03}, "moments_muB": {"cell": 1.0, "Br89": 0.97}, "gap_eV": {"r²SCAN+rVV10": 0.9, "HSE06-D3(BJ)": 1.75}, "dipole_e_Å": -2.03}, {"state": "the saddle", "is": "a saddle", "energy_eV": 0.09, "lengths_Å": {"Ge49–Br89": 2.88, "Ge49–Ge45": 2.46}, "angles_deg": {"Ge45–Ge49–Br89": 163}, "imaginary_wavenumber_per_cm": 153, "bonded_neighbours_Å": {"Ge45": "Ge37 2.42, Ge49 2.46, Ge39 2.46, Ge28 2.49", "Ge49": "F73 1.74, F87 1.75, F85 1.76, Ge45 2.46, Br89 2.88", "Br89": "Ge49 2.88"}, "loewdin_charges_e": {"Ge45": 0.0, "Ge49": 1.4, "Br89": 0.03, "mean of all atoms": 0.03}, "moments_muB": {"cell": 1.0, "Br89": 0.77}, "gap_eV": {"r²SCAN+rVV10": 0.04, "HSE06-D3(BJ)": 0.21}, "dipole_e_Å": -1.92}, {"state": "the path's end", "is": "a minimum", "energy_eV": -2.07, "lengths_Å": {"Ge49–Br89": 2.22, "Ge49–Ge45": 4.48}, "bonded_neighbours_Å": {"Ge45": "Ge37 2.43, Ge39 2.44, Ge28 2.44", "Ge49": "F87 1.70, F73 1.70, F85 1.72, Br89 2.22", "Br89": "Ge49 2.22"}, "loewdin_charges_e": {"Ge45": 0.13, "Ge49": 1.66, "Br89": -0.05, "mean of all atoms": 0.03}, "moments_muB": {"cell": 1.0, "Ge45": 0.48}, "gap_eV": {"r²SCAN+rVV10": 0.9, "HSE06-D3(BJ)": 1.24}, "dipole_e_Å": -1.58, "other_bonds_since_the_reactants": "Ge49–F86 parted"}, {"state": "the surface after the step", "is": "a minimum", "bonded_neighbours_Å": {"Ge45": "Ge39 2.43, Ge37 2.44, Ge28 2.44"}, "loewdin_charges_e": {"Ge45": 0.11, "mean of all atoms": 0.03}, "moments_muB": {"cell": 1.0, "Ge45": 0.49}, "gap_eV": {"r²SCAN+rVV10": 0.91, "HSE06-D3(BJ)": 1.24}, "band_edges_from_the_vacuum_eV": {"r²SCAN+rVV10": {"highest_filled": -7.09, "lowest_empty": -6.19}, "HSE06-D3(BJ)": {"highest_filled": -7.35, "lowest_empty": -6.11}}, "dipole_e_Å": -1.89}, {"state": "the leaving gas", "is": "a molecule of GeBrF₃", "lengths_Å": {"Ge49–Br89": 2.23}, "bonded_neighbours_Å": {"Ge49": "F85 1.70, F87 1.70, F73 1.70, Br89 2.23", "Br89": "Ge49 2.23"}, "loewdin_charges_e": {"Ge49": 1.72, "Br89": -0.1, "mean of all atoms": 0.05}, "homo_lumo_gap_eV": {"r²SCAN+rVV10": 5.82, "HSE06-D3(BJ)": 6.77}}]}, "structures": {"about": "Positions in Å of the reacting groups and the atoms that hold them, with the vacuum along +z. The minima and saddles are r²SCAN+rVV10's. The slab is periodic in its plane, so two bonded atoms may be printed a cell apart.", "the path's start": "Ge28 5.99 1.43 11.30; Ge37 3.95 -1.59 13.15; Ge39 8.06 -1.50 13.24; Ge45 5.96 -0.23 13.13; Ge49 5.95 0.27 15.50; F73 4.86 1.00 16.61; F85 7.56 0.77 15.91; F86 5.61 2.42 14.65; F87 6.02 -1.34 16.19; Br89 7.98 0.22 18.98", "the saddle": "Ge28 5.99 1.40 11.35; Ge37 3.97 -1.57 13.19; Ge39 8.05 -1.50 13.26; Ge45 5.96 -0.20 13.26; Ge49 6.05 0.22 15.68; F73 4.76 1.02 16.52; F85 7.77 0.62 15.64; F86 5.61 2.44 14.55; F87 5.98 -1.47 16.13; Br89 6.87 0.26 18.44", "the path's end": "Ge28 6.00 1.39 11.24; Ge37 4.05 -1.44 13.17; Ge39 8.03 -1.45 13.26; Ge45 6.04 -0.04 13.22; Ge49 6.34 0.19 17.68; F73 4.88 1.04 17.52; F85 6.91 0.12 16.05; F86 5.42 2.05 14.73; F87 5.94 -1.40 18.13; Br89 7.78 1.06 19.12"}, "notes_on_the_results": {"doubts": ["By the path's end, Ge49–F86 parted too. The equation doesn't show that, and the energies include it."]}, "run_times": ["r²SCAN+rVV10 relaxation, with the learned potential PET-MAD choosing the steps, 12 runs (84 to 89 atoms): 72 to 8,023 s each on 16 vCPUs (AMD EPYC, AMD EPYC 9755, Intel Xeon).", "r²SCAN+rVV10 single point, with a search for lower electronic states, 18 runs (84 to 89 atoms): 170 to 1,938 s each on 16 vCPUs (AMD EPYC, AMD EPYC 9755, Intel Xeon, Intel Xeon 6975P-C).", "search for the lowest product with the learned potential PET-MAD and D3(BJ), 3 runs (86 to 89 atoms): 133 to 246 s each on 16 vCPUs (AMD EPYC).", "r²SCAN+rVV10 relaxation of a molecule in the DFT code, with the learned potential PET-MAD choosing the steps, 5 runs (1 to 5 atoms): 16 to 313 s each on 8 vCPUs (AMD EPYC, AMD EPYC 9755, Intel Xeon).", "r²SCAN+rVV10 single point of a molecule in the DFT code, with a search for lower electronic states, 5 runs (1 to 5 atoms): 18 to 397 s each on 8 vCPUs (AMD EPYC, AMD EPYC 9755, Intel Xeon).", "relaxations with the learned potential PET-MAD and D3(BJ) (88 atoms): 264 s on 8 vCPUs (AMD EPYC).", "search for the step's paths with the learned potential PET-MAD and D3(BJ) (89 atoms): 950 s on 16 vCPUs (Intel Xeon).", "starts for a second search with the learned potential PET-MAD and D3(BJ) (89 atoms): 245 s on 8 vCPUs (AMD EPYC).", "searches for saddles and their ends with a learned potential, and not DFT (89 atoms): 38 s on one shared H100.", "single points on a second search's paths with the learned potential PET-MAD and D3(BJ) (89 atoms): 111 s on 4 vCPUs (AMD EPYC).", "r²SCAN+rVV10 search for saddles and their ends in the DFT code, with the learned potential PET-MAD choosing the steps (89 atoms): 17,386 s on 16 vCPUs (AMD EPYC).", "first guesses at the step's saddles with the learned potential PET-MAD and D3(BJ) (89 atoms): 223 s on 16 vCPUs (Intel Xeon).", "relaxations with a learned potential, and not DFT (84 atoms): 10 s on one shared H100.", "checks of the proposed structures with the learned potential PET-MAD and D3(BJ) (89 atoms): 37 s on 8 vCPUs (AMD EPYC).", "rev-vdW-DF2 single point of a molecule in the DFT code, with a search for lower electronic states, 3 runs (1 to 5 atoms): 28 to 193 s each on 8 vCPUs (AMD EPYC 9755, Intel Xeon).", "RPBE single point of a molecule in the DFT code, with a search for lower electronic states, 3 runs (1 to 5 atoms): 13 to 119 s each on 8 vCPUs (AMD EPYC 9755, Intel Xeon).", "HSE06-D3(BJ) single point of a molecule in the DFT code, with a search for lower electronic states, 3 runs (1 to 5 atoms): 40 to 175 s each on 8 vCPUs (AMD EPYC 9755, Intel Xeon).", "rev-vdW-DF2 single point, with a search for lower electronic states, 2 runs (88 to 89 atoms): 309 to 417 s each on 16 vCPUs (Intel Xeon).", "RPBE single point, with a search for lower electronic states, 2 runs (88 to 89 atoms): 140 to 665 s each on 16 vCPUs (AMD EPYC, Intel Xeon Platinum 8375C).", "HSE06-D3(BJ) single point, with a search for lower electronic states, 2 runs (88 to 89 atoms): 27 to 62 s each on one H100.", "rev-vdW-DF2 single points on 4 structures in the DFT code, with a search for lower electronic states, 2 runs (89 atoms): 908 to 1,484 s each on 16 vCPUs (AMD EPYC, AMD EPYC 9755).", "RPBE single points on 4 structures in the DFT code, with a search for lower electronic states, 2 runs (89 atoms): 934 to 2,176 s each on 16 vCPUs (AMD EPYC, Intel Xeon 6975P-C).", "HSE06-D3(BJ) single points on 4 structures in the DFT code, with a search for lower electronic states, 2 runs (89 atoms): 114 to 156 s each on one H100.", "r²SCAN+rVV10 force constants by finite differences in the DFT code, 10 runs (84 to 89 atoms): 1,097 to 5,973 s each on 16 vCPUs (AMD EPYC, AMD EPYC 9755, Intel Xeon, Intel Xeon 6975P-C).", "r²SCAN+rVV10 force constants by finite differences in the DFT code, 3 runs (1 to 5 atoms): 149 to 232 s each on 8 vCPUs (AMD EPYC 9755, Intel Xeon).", "search for open lines to the bond with the learned potential PET-MAD and D3(BJ) (89 atoms): 792 s on 16 vCPUs (AMD EPYC).", "r²SCAN+rVV10 search for a direct attack in the DFT code, with the learned potential PET-MAD choosing the steps, 5 runs (89 atoms): 6,517 to 15,267 s each on 16 vCPUs (AMD EPYC, AMD EPYC 9755, Intel Xeon).", "single points of a molecule or a capped cluster in HSE06-D3(BJ), ωB97M-V, r²SCAN+rVV10, in a triple-zeta basis, in the DFT code, 7 runs (1 to 23 atoms): 3 to 409 s each on 8 vCPUs (AMD EPYC, AMD EPYC 9755)."]}